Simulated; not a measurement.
{"formula": "CaAgNiF6", "space_group": "C2/c", "property": "band gap and magnetic moments under pressure", "method": {"name": "r²SCAN+U (U = 2.4 eV on Ni), from cells of slightly less and more volume with the shape and atoms relaxed, at 0 K", "program": "dft", "known_error": "In our tests of r²SCAN on nine mostly stiff crystals without moments, the gap's dE/d ln V was on average 1.0 eV from the measured one and its dE/dP 7 meV per GPa, though a soft crystal's error per GPa can be many times that, and those tests say nothing of a magnet's slopes."}, "notes": ["The remaining notes are on the crystal's structure and ground state.", "r²SCAN+U can choose the wrong magnetic order, or give one to a crystal that really has none."], "caution": "The crystal's structure or ground state is in some doubt; see the notes after the results.", "structure": {"cell": {"a": 5.398, "b": 9.879, "c": 9.165, "beta": 90.78}, "sites": [["Ag", "4a", 0, 0, 0], ["Ca", "4e", 0, 0.3215, 0.25], ["Ni", "4e", 0, 0.6514, 0.25], ["F", "8f", 0.1501, 0.2041, 0.8669], ["F", "8f", 0.1659, 0.4955, 0.8673], ["F", "8f", 0.1915, 0.1467, 0.3724]], "relaxed_in": "r²SCAN+U (U = 2.4 eV on Ni)", "starting_structure": "a calculated one from the Alexandria database"}, "values": {"gap_slope_with_pressure_meV_per_GPa": -36.1, "gap_slope_with_log_volume_eV": 2.15, "least_direct_gap_slope_with_log_volume_eV": 2.24, "log_moment_slope_with_log_volume": 0.06, "hydrostatic_bulk_modulus_GPa": 59.6}, "ground_state": {"method": "r²SCAN+U", "program": "dft", "energy_above_hull_meV_per_atom": 90, "band_gap_eV": 0.43, "magnetic_order": "ferrimagnetic", "kind_of_order_is_decided_in_this_method": false}, "notes_on_the_results": {"notes": ["With 2% less and more volume (steps of 0.02 in ln V), and the shape and atoms relaxed, in the same magnetic order, the pressure changes by +1.25 and −1.14 GPa, which is a bulk modulus of 59.6 GPa. Each 1% of volume changes a by 0.01%, b by 0.10% and c by 0.90%, and the angles too.", "The r²SCAN+U gap changes by −43 meV when squeezed and by +43 meV when stretched, so dE/d ln V is 2.15 eV and dE/dP is −36.1 meV per GPa.", "The least direct gap changes by −45 meV when squeezed and by +45 meV when stretched, so its dE/d ln V is 2.24 eV and its dE/dP is −37.6 meV per GPa.", "The integral of the spin density's size, which is 0.31 μB per atom, changes by −0.14% when squeezed and by +0.11% when stretched, so d ln m/d ln V is 0.06. The net moment doesn't change.", "The remaining notes are on the crystal's structure and ground state.", "The crystal's relaxation began in space group P-31c with 18 atoms in the primitive cell, and didn't keep that symmetry.", "The magnetic order is undecided, since the lowest states are too close to rank with confidence.", "The gap depends on the order: in r²SCAN+U and on the same k-points, another state, with opposed spins and no net moment, has a gap that is 0.25 eV wider.", "The crystal has moments on Ag, which has no U, and in our tests on such compounds the gap in r²SCAN+U was typically a third of HSE06's."]}, "run_times": {"this_property": ["r²SCAN+U relaxation in a fixed cell, 9 runs (36 atoms, 84 k-points, spin-polarised): from 57 s (2 steps) to 2.2 min (5 steps) on 16 vCPUs (AMD EPYC), summing to 14 min.", "r²SCAN+U single point, 3 runs (18 atoms, 160 k-points, spin-polarised): 21 to 23 s each on 16 vCPUs, summing to 66 s.", "r²SCAN+U single point with band energies, 3 runs (18 atoms, 160 k-points, bands at 68 k-points, spin-polarised): 25 to 28 s each on 16 vCPUs (AMD EPYC), summing to 80 s.", "Together these used 4.4 vCPU-hours."]}}